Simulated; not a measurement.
{"formula": "Sn2TeS3", "space_group": "C2/m", "property": "point defect", "of": {"defect": "Yb on Sn's site", "site": ["Sn", "4i", 0.2509, 0, 0.4963]}, "method": {"name": "r²SCAN+rVV10 supercell at one k-point, searched from several starting structures in PBEsol, corrected for its size, and set against HSE06's band edges", "program": "VASP 6.6.1, with our DFT code for the band edges and the permittivity, and pydefect 0.10.1 for the correction", "known_error": "Levels of a 4f shell weren't checked against measurement, but in r²SCAN Eu's lay 1.1 and 2.9 eV nearer the valence band, in two crystals, than an empirical model of spectra puts them; formation energies were 0.5 eV off for Schottky and Frenkel pairs, nearly all in halides, and a like calculation of neutral oxygen vacancies was 0.8 eV off."}, "notes": ["Charges from +4 to −2 were calculated, in a supercell of 48 atoms whose images lie 11.8 Å apart. There, at one mean-value k-point, away from Γ, VASP relaxed 25 defect structures with PBEsol, and then, with r²SCAN+rVV10, the best at each charge that the defect held. A relaxation stops, often at its first step in the second functional, once it is predicted to gain under 4 meV more in the first or 8 meV in the second, and that gain is counted. One that runs out of steps may have up to 50 meV left. The size correction (after Kumagai and Oba) uses a static permittivity of 8 to 20 by axis. Of two sites it is on the one that is lowest at a charge of −2, by 0.24 eV in PBEsol. Its other charges were started only there, and on another site its levels may differ.", "Each charge's spin was chosen at a k-point that splits degenerate levels, and in PBEsol unless another came close there, so a higher one may be the true one. Only the nearest neighbours are listed, so longer bonds may be left out.", "The remaining notes are on the crystal's structure and ground state.", "Without spin–orbit coupling, a narrow gap in r²SCAN+rVV10 of a compound of Sb, Te, Hg or Tl can be too wide as well as too narrow."], "caution": "Some of these results are doubtful; see the notes after them.", "structure": {"cell": {"a": 12.514, "b": 7.539, "c": 9.026, "beta": 133.59}, "sites": [["Sn", "4g", 0, 0.2456, 0], ["Sn", "4i", 0.2509, 0, 0.4963], ["Te", "4i", 0.4339, 0, 0.1658], ["S", "4i", 0.0287, 0, 0.8306], ["S", "8j", 0.2196, 0.2469, 0.6673]], "relaxed_in": "r²SCAN+rVV10", "starting_structure": "a calculated one from the Open Quantum Materials Database"}, "values": {"stable_charges": null, "transition_levels": null, "formation_energy_with_fermi_level_at_valence_band_top_eV": null, "formation_energy_with_fermi_level_in_mid_gap_eV": null}, "ground_state": {"method": "r²SCAN+rVV10", "program": "our DFT code", "energy_above_hull_meV_per_atom": 40, "magnetic_order": "none"}, "notes_on_the_results": {"notes": ["The band edges are HSE06's, by our DFT code, 1.1 eV apart. Aligned by the mean electrostatic potential, HSE06's valence-band top lies 0.23 eV below r²SCAN+rVV10's, and its conduction-band bottom 0.15 eV above r²SCAN+rVV10's, whose gap is 0.67 eV with the supercell's settings. These values leave out spin–orbit coupling, which hardly changes the ground state's gap. Unless it is said below, a deep level stays put while those edges move, so its depth changes by that edge's shift.", "The defect's levels aren't settled, since at a charge of +3 and −2 a run didn't finish or didn't settle, and at a charge of +4 the whole cell rearranged. Started from the same rearrangement, the perfect supercell gains nothing that matters in PBEsol, so the rearrangement is the defect's own, and reaches too far for this cell.", "The study goes on without counting those runs of the defect, so none of the numbers below is settled. That leaves no calculated state at a charge of +3 and −2, though one there may be stable. It may lie far lower, so any formation energy below may be far too high, and any charge beyond those that were calculated is a guess. As the Fermi level rises through the gap, the defect's charge goes from 0 to −1. (0/−1) lies 0.32 eV above the valence-band top and 0.73 eV below the conduction-band bottom.", "At a charge of −1, with one unpaired electron and 73% of the atoms' spin on one Yb, it has 5 S at 2.67 to 2.72 Å and 1 Te at 3.09 Å, where Sn had 5 S at 2.60 Å and 1 Te at 2.88 Å. At a charge of 0, with two unpaired electrons and 59% of the atoms' spin on one Yb and one Te, it has 5 S at 2.65 to 2.70 Å and 1 Te at 3.14 Å, where Sn had 5 S at 2.60 Å and 1 Te at 2.88 Å, and lies 0.3 Å off the site.", "Formation energy, not settled: 1.35 eV with the Fermi level in mid-gap (1.55 eV at the valence-band top and 0.82 eV at the conduction-band bottom), under the conditions of growth that favour the defect most, with chemical potentials, counted from the elements at 0 K, of −4.74 eV for Yb and −0.59 eV for Sn, in equilibrium with elemental Te, solid SnS₂ from the Materials Project, solid Sn₃Te₄ from Alexandria and solid Yb₅Sn₃S₁₂ (structure by analogy). These energies put the crystal 40 meV per atom above its competing phases of other formulas, so it is taken as level with them, which narrows the chemical potentials' range or fixes them.", "At a charge of 0 the defect can capture an electron from the conduction-band bottom, which frees 0.73 eV. Its luminescence isn't settled, since its levels aren't, so these numbers are only for information. The atoms then move, by 1.6 amu^½ Å in mass-weighted distance, and give 0.15 eV to phonons, so the emission peaks at 0.58 eV. Of that relaxation, 0.08 eV is the correction for the cell's size, mostly for the ions' polarisation beyond it. The motion and its forces are only those within the cell. They relax too little within the cell for the phonons' energy to be told from noise, but by a classical estimate the band is 0.21 eV wide at half its height at 300 K. As it came, that energy is 25 meV, for a Huang–Rhys factor of 6.3, which is only for information. The two states' parabolas cross 0.55 eV up, which is the classical barrier to capture without light. Any error in HSE06's gap passes into these energies.", "At a charge of +4 and +3 at least one starting structure didn't settle, or rearranged the whole cell, and is left out. Where Yb has a partly filled d or f shell, its levels are less sure, since r²SCAN misplaces such a shell. Spin–orbit coupling is left out, though it is strong in the f shell of Yb.", "The remaining notes are on the crystal's structure and ground state.", "The crystal's relaxation moved far from the starting structure.", "The crystal's relaxation began in space group P-1 with 12 atoms in the primitive cell, and ended within 0.03 Å of the higher symmetry of space group C2/m."]}, "run_times": {"this_property": ["Our DFT code, r²SCAN single point (12 atoms, 36 k-points): 10 s on 4 vCPUs (AMD EPYC).", "Our DFT code, r²SCAN single point (12 atoms, 5×5×5 k-mesh): 8 s on 16 vCPUs (AMD EPYC).", "Our DFT code, r²SCAN single point with band energies, 2 runs (12 atoms, 80 k-points): 12 s (bands at 53 k-points) and 18 s (bands at 247 k-points) on 16 vCPUs (AMD EPYC).", "Our DFT code, r²SCAN single point with band energies (12 atoms, 4×4×4 k-mesh, bands at 4 k-points): 14 s on 4 vCPUs (AMD EPYC).", "Our DFT code, HSE06 single point with band energies (12 atoms, 4×4×4 k-mesh, bands at 4 k-points): 2.6 min on 32 vCPUs (Intel Xeon).", "Our DFT code, r²SCAN DFPT Γ-point phonons, permittivity and Born charges with their ground state (12 atoms, 80 k-points, further k-points of its own for the field's response): 73 s on 16 vCPUs (AMD EPYC).", "pydefect, finite-size charge corrections, 28 runs: 1 to 4 s each on 4 vCPUs, summing to 65 s.", "Its runs, timed or not, include those on the perfect crystal, and any on an element, but not those behind its hull of competing phases."]}}